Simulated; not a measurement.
{"formula": "Pd8Pt2Bi", "space_group": "C2/m", "property": "optical response and colour of a metal", "method": {"name": "r²SCAN", "program": "dft", "known_error": "In our tests on 21 metals, its reflectance near 633 nm missed the measured one by 4 percentage points in the median, but by 19 to 28 in copper, TiN and AuAl₂, and in an earlier test by 38 in VN."}, "notes": ["The spectrum is that of independent particles, without local fields or spin–orbit coupling. The free electrons' damping isn't calculated, but taken as 0.1 eV. The transitions between bands are smeared by 0.1 eV, and their lifetimes, which would smooth peaks and dips, are left out.", "A reflectance is a flat surface's at normal incidence, and the colour is that of its mirror reflection in daylight. They and ε are means over polarisations. The film is free-standing and has that mean ε, and the sunlight is AM1.5G. The sphere is far smaller than the wavelength, and a value for a range is a mean over photon energy.", "The lowest plasmon is taken as the first energy at which ε₁ rises through zero with an ε₂ under 2, or under 5 if that zero is sharp. The strongest peak of energy loss can lie far higher. Over 8 eV ε₁ often grazes zero, so the plasmon can be many eV wide, and another zero could have counted. Its energy hasn't been tested against measurement."], "structure": {"cell": {"a": 14.368, "b": 4.001, "c": 6.198, "beta": 104.16}, "sites": [["Pd", "4i", 0.0927, 0, 0.4588], ["Pd", "4i", 0.1848, 0, 0.9086], ["Pd", "4i", 0.3614, 0, 0.8139], ["Pd", "4i", 0.4522, 0, 0.277], ["Pt", "4i", 0.2729, 0, 0.3667], ["Bi", "2a", 0, 0, 0]], "relaxed_in": "r²SCAN", "starting_structure": "a calculated one from the Alexandria database"}, "values": {"unscreened_plasma_energy_of_free_electrons_eV": 3.26, "least_unscreened_plasma_energy_over_polarisations_eV": 2.85, "polarisation_of_plasmon_and_onset": "in the direction in which the crystal conducts best", "lowest_plasmon_eV": 21.98, "interband_onset_eV": null, "reflectance_percent": {"450 nm": 62, "550 nm": 66, "633 nm": 69, "650 nm": 70}, "permittivity_at_633_nm": {"ε1": -14, "ε2": 21}, "interband_ε2": {"0.5 eV": 156, "0.75 eV": 92, "1 eV": 58, "1.25 eV": 42, "1.5 eV": 31, "2 eV": 20, "3 eV": 11, "5 eV": 5.1}, "plasmonic_quality_−ε1/ε2_at_633_nm": 0.67, "colour_CIELAB": {"L*": 85, "a*": 1, "b*": 4, "C*": 4}, "sunlight_absorbed_by_an_opaque_piece_percent": 28, "daylight_through_a_10_nm_film_percent": 22, "width_of_hyperbolic_range_eV": 0.0, "absorption_of_a_small_sphere_in_water_um2_per_um3": {"400 to 700 nm": 16, "700 to 1350 nm": 3.1}, "mean_interband_ε2_from_800_to_2500_nm": 68}, "ground_state": {"method": "r²SCAN", "program": "dft", "energy_above_hull_meV_per_atom": 15, "magnetic_order": "none"}, "notes_on_the_results": {"notes": ["The free electrons' plasma energy is 3.26 eV (3.5 at 25° from c, 3.3 along b and 2.9 at 11° from a). The plasmon is given for light polarised in the direction in which the crystal conducts best. That polarisation's ε₁ first rises through zero at 7.57 eV, but with an ε₂ of 3.1 that is too damped to count as a plasmon. With such a loss a zero counts only if its width is under a fifth of its energy, and this one's width is more than that energy. The lowest zero that is sharp, or has little loss, is the plasmon at 21.98 eV.", "For light polarised in the direction in which the crystal conducts best, the ε₂ of the transitions between bands is already over 1 at 0.3 eV, the lowest energy that is looked at, so no onset is given. A clear window, in which it stays under 1 just above the plasmon, is looked for only where the plasmon lies under 5 eV.", "At 633 nm, depending on the polarisation, the reflectance runs from 68 to 71%, a contrast of 3 points.", "The absorption of a small sphere of it in water has no strong, clear peak between 0.5 and 5 eV, but rises to 91 μm² per μm³ by 5 eV. The sphere's plasmon needs ε₁ near −3.5 and a small ε₂.", "From 7.51 eV to 7.59 eV, ε₁ is negative for one polarisation and positive for another. But to count as hyperbolic it has to be larger in size than ε₂ in both, and no such range is 0.05 eV wide. Within that stretch it comes nearest at 7.53 eV, where ε is −0.03 + 3.1i along b and 0.04 + 2.9i at 35° from a."]}, "run_times": {"this_property": ["r²SCAN single point with independent-particle optics (11 atoms, 405 k-points, 201 bands, k·p interpolation between the k-points): 95 s on 16 vCPUs (AMD EPYC)."]}}